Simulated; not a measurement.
{"formula": "AmPd2Au3", "space_group": "P6/mmm", "property": "Bader charges", "method": {"name": "r²SCAN, with Bader's analysis of the density", "program": "our DFT code", "known_error": "In our tests on over 100 crystals, our DFT code's and VASP's mean charges of an element differed by 0.01 e in the median, and by about 0.3 e at most, in perchlorates, where our DFT code's match a calculation with all the electrons."}, "notes": ["A Bader charge is not an oxidation state: in a salt it's usually smaller, and in an alloy it also counts how the atoms share the space.", "Our own script averages the atoms' charges, and gives any maximum of the density on a bond between two like atoms of a non-metal or metalloid to those atoms.", "Electrons between the atoms, as in an electride, count as an atom's unless the density has a maximum there.", "The values leave out spin–orbit coupling.", "The remaining notes are on the crystal's structure and ground state.", "Nearly all the compounds of Am from which the hull is built are copies of like elements' compounds, so a missing competing phase is likelier than usual.", "A partly filled 5f shell has several states in r²SCAN, and a calculation can end in one that is up to 0.1 eV per atom above the lowest, with another gap and another ranking of the magnetic orders. In our tests, r²SCAN's volumes for metals with moments on americium ran from 4 to 15% too large. In our tests against measurement, r²SCAN bound trivalent americium too weakly, by about 0.8 eV for each Am atom, and tetravalent by 0.4. So it can make americium divalent where it really isn't.", "The ground state's moments on americium are the spins alone, without the orbital moments that spin–orbit coupling brings. In trivalent americium, the usual kind, the orbital moment cancels the spin, so americium may really have no moment.", "DFT can miss strong correlation in the 5f bands of americium, so the real states at the Fermi level may be quite different.", "r²SCAN can give a metal moments that are too large, or that the real one lacks, and can choose the wrong order."], "caution": "The crystal's structure or ground state is in some doubt; see the notes after the results.", "structure": {"cell": {"a": 5.482, "c": 4.55}, "sites": [["Am", "1a", 0, 0, 0], ["Pd", "2c", "1/3", "2/3", 0], ["Au", "3g", 0.5, 0, 0.5]], "relaxed_in": "r²SCAN", "starting_structure": "a guess, made by putting other elements into another crystal's structure, with its cell estimated from like compounds, by learned potentials and a fit to DFT's volumes"}, "values": {"mean_charges_e": {"Am": 1.44, "Pd": -0.23, "Au": -0.33}, "mean_basin_volumes_Å3": {"Am": 22.4, "Pd": 17.5, "Au": 20.4}}, "ground_state": {"method": "r²SCAN", "program": "our DFT code", "energy_above_hull_meV_per_atom": 0, "magnetic_order": "antiferromagnetic", "kind_of_order_is_decided_in_this_method": false}, "notes_on_the_results": {"notes": ["The remaining notes are on the crystal's structure and ground state.", "The magnetic order is undecided, since the lowest states are too close to rank with confidence.", "Spin–orbit coupling takes the ground state's density of states at the Fermi level from 0.67 to 0.83 per eV per atom. So large a change may come from a sharp peak, and is then unreliable."]}, "run_times": {"this_property": ["Our DFT code, r²SCAN single point with Bader charges (12 atoms, 600 k-points, spin-polarised): 97 s on 16 vCPUs (Intel Xeon)."]}}